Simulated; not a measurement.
{"formula": "Ba3Mg2Sb4", "space_group": "C2/m", "property": "surface energy and work function", "of": {"face": "(0 1 0)", "termination": "Ba3Mg2Sb4, with Ba3Mg2Sb4 at 2.42 Å beneath it as cut"}, "method": {"name": "r²SCAN+rVV10 on a slab", "program": "dft", "known_error": "In our r²SCAN tests, work functions were 0.2 eV too low on average and up to 0.7 (37 faces of 16 crystals), and five elements' mean surface energies within 21% of measurement; compounds' are untested."}, "notes": ["The surface stress is rough: in our test on one face of a metal, it went from 0.8 to 1.9 N/m with the mesh and the thickness.", "The cut breaks 12.3 Ba–Sb (3.48 to 3.72 Å), 6.1 Ba–Mg (3.83 to 4.07 Å) and 3.1 Mg–Sb (2.89 Å) bonds per nm², for the two new faces together.", "The slab is bare and stoichiometric. A learned potential (PET-OMat) chose its cut and starting positions, from which r²SCAN+rVV10 relaxed it. A reconstruction may have been missed, and no other thickness was tried.", "The values leave out spin–orbit coupling."], "caution": "The crystal's structure or ground state is in some doubt; see the notes after the results.", "structure": {"cell": {"a": 18.062, "b": 4.847, "c": 7.8, "beta": 112.28}, "sites": [["Ba", "2a", 0, 0, 0], ["Ba", "4i", 0.1403, 0, 0.5727], ["Mg", "4i", 0.3234, 0, 0.024], ["Sb", "4i", 0.2076, 0, 0.1935], ["Sb", "4i", 0.4892, 0, 0.3102]], "relaxed_in": "r²SCAN+rVV10", "starting_structure": "a calculated one from the Open Quantum Materials Database", "slab": {"atoms": 45, "thickness_A": 12.1, "surface_cell": {"a": 7.8, "b": 16.74, "gamma": 86.7}}}, "values": {"surface_energy_J_per_m2": 0.78, "work_function_eV": 3.33, "tensile_surface_stress_averaged_over_directions_N_per_m": 0.2, "outer_atoms_move_out_from_slab_middle_A": {"Mg": -0.16, "Sb": {"least": -0.03, "greatest": 0.13}, "Ba": {"least": -0.3, "greatest": 0.1}}}, "ground_state": {"method": "r²SCAN+rVV10", "program": "dft", "energy_above_hull_meV_per_atom": 0, "magnetic_order": "none"}, "notes_on_the_results": {"notes": ["The remaining notes are on the crystal's structure and ground state.", "The ground state's bands, in r²SCAN+rVV10, touch or overlap only slightly, and that functional can close a real gap."]}, "run_times": {"this_property": ["The learned potential PET-OMat, first guess at the structure, which DFT may not use (9 atoms): 8 s on 4 vCPUs (AMD EPYC).", "The learned potential PET-OMat, screening and relaxations of candidate slabs, 4 runs (at most 112 atoms): from 30 s (1 face) to 4.7 min (16 faces) on 16 vCPUs, summing to 7.4 min.", "r²SCAN+rVV10 relaxation in a fixed cell, 3 runs (cell with vacuum): from 35 s (18 atoms, 32 k-points, 4 steps) to 77 s (36 atoms, 16 k-points, 5 steps) on 16 vCPUs (AMD EPYC), summing to 3.0 min.", "r²SCAN+rVV10 single point, 6 runs: from 30 s (9 atoms, 648 k-points) to 72 s (36 atoms, 30 k-points, cell with vacuum) on 16 vCPUs (AMD EPYC), summing to 4.8 min.", "Together these used 4.0 vCPU-hours.", "These runs were for 3 cuts of its faces together."]}}